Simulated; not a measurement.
{"film": "Rh", "face": "Rh(211)", "precursor": "Rh(acac)(CO)2", "co_reactants": ["O3", "H2"], "abbreviations": {"Hacac": "acetylacetone (enol), C5H8O2", "acac": "acetylacetonate, C5H7O2"}, "about": "A calculated cycle of thermal atomic layer deposition (ALD), in growth on one face of the film itself, so it says nothing of nucleation on another material. Its values are calculated, and use a measurement only where they say so. The precursor and the process may never have been tried, and volatility wasn't calculated. * marks an adsorbed species, (g) a gas and (s) a solid. Formulas show which atoms are joined, and no multiple bonds.", "caveat": "In rev-vdW-DF2's tests of this slab with Cl, CO and an adatom, a finer k-mesh than the energies' moved an energy of adsorption by up to 0.02 eV (1.3%), a wider cell (where the site was the same) by 0.006 eV (0.4%), and more held layers by 0.03 eV (1.7%), where the percentages are of those energies' mean size. The clean slab has no moment in rev-vdW-DF2, but r²SCAN+rVV10 has a magnetic state that is 2 meV an atom lower, which isn't used.", "series": ["Thermal ALD on Rh(211) with O3 and then H2, in which the metal's precursor changes", "Thermal ALD on Rh(211) from Rh(acac)(CO)2, in which the co-reactant changes", "Thermal ALD from Rh(acac)(CO)2 and O3 and then H2, in which the film or its face changes"], "conditions": "Rh(acac)(CO)2 at 10 Pa for 2 s, then O3 at 100 Pa for 10 s, then H2 at 100 Pa for 10 s, each followed by 5 s in vacuum.", "method": {"slab": "The slab was cut from the crystal at rev-vdW-DF2's lattice (a = 3.811 Å), and is 8.4 Å thick, with its lowest 50% of atoms held. It has (111) terraces three atoms wide, between (100) steps.", "dft": "Plane-wave PAW DFT in our DFT code. Each adsorbed fragment and each step was calculated alone on a slab about 11 to 14 Å wide. Learned potentials proposed poses and paths, and rev-vdW-DF2 gave the structures and the adsorbates' harmonic vibrations. r²SCAN+rVV10, optB88-vdW and RPBE are single points on those. optB88-vdW is close kin to rev-vdW-DF2, so their agreement shows little. RPBE has no dispersion, and can leave a molecule unbound on those structures, which acts as a false barrier to its landing, so its kinetics means little for bulky precursors.", "network": "The steps were listed by rule: the loss of each ligand, the scissions of small fragments, chosen transfers of H and of ligands, and the ways to volatile products. A step outside that list may be faster. A metal complex or silane that any of our cycles doses is taken only in the pose in which it lands, even where a step makes it on the face. Some have a form that is lower by 0.2 to about 2 eV, so such a step can be far too slow. A larger ligand breaks down only by the one or two routes that a rough search with the learned potential PET-MAD found easiest, and takes H in one order. That choice matters: for one Ru precursor, adding other cycles' carbon fragments cut the growth 7 to 600 times, and the precursor's own deposition thousands of times.", "rates": "Harmonic transition-state theory, on the adsorbates' own modes less a saddle's lowest, with those under 50 cm⁻¹ raised to that, and ideal gases with their full entropy. There's no tunnelling, and equivalent paths count once. Diffusion and a molecule's landing in its adsorbed state are assumed to have no barrier. An atom joins or leaves a solid, with no barrier, as a bare adatom. On a flat face a lone one usually lies well above the solid, so the last ligand may leave more easily at a real step or island. A metal atom can also do so with one of the face's O, as at a kink, and in a further run with one halogen. Either can give etching, which may or may not be real. Where DFT's layers of a compound film's own elements, or of Al or Zn, gather into islands, atoms also pass straight between those and the solids, which can speed etching as well as growth, though a step's values are a lone adatom's. Other atoms first have to leave theirs.", "simulation": "Our own mean-field rate equations, with 15 sites a nm² and nothing fitted to measurements, ran from the clean face for up to 100 cycles. Residues can go on building up for thousands, so even a growth that isn't marked as still changing may later fall, or stop. By-products never return, one with a metal, Si or B but no C or H leaves no faster than its vapour pressure in that functional allows (where it isn't also a reactant, and the calculated solids and 100 Pa of O2 can make it up; RPBE's is often many powers of ten above the others', and can give false etching), and the face keeps its structure. In a cycle, residues stay on top and block the face, and a solid that their chemical potentials favour is only noted. The precursor was also run by itself, on the steps that all its cycles on this face share, and once more with its metal's carbides, nitrides, oxides and phosphides free to grow and one atomic layer of the film within reach. Any carbon of its own can also become graphite, with no barrier, in a third such run, and in no other. In those three its own O, and its N except on a nitride, are crowded as its other fragments are. No other solid has a surface of its own, so the model can miss the growth of an oxide that ends a real window. The cycles ended sooner only where they repeated exactly, or were very slow to integrate. Any others are marked as still changing if their deposit varied by over 5% plus 0.005 atoms a nm² in the last 30, unless they swing. A swing's mean can depend on the time steps. Bare foreign adatoms that are under 1e-20 a site name no solid, unless the face also holds islands of them, or bare carbon chains.", "crowding": "A fragment's binding weakens as in DFT's layers of it, or of one with the same two or more atoms other than H, and steeply beyond the densest, which a small cell can make too sharp for a large ligand. Any other, and NH3, is raised by the layer's spreading pressure times its van der Waals footprint, and if it's volatile by at most its binding. Any attraction in DFT's layers is left out, unless single atoms gather into islands. A gas with a calculated vapour pressure counts as volatile above 1e-4 Pa, a sharp switch that can itself start or stop the growth. Only this cycle's own layers lend their curves, so another cycle on this face may crowd the same fragment differently. A molecule that may lie on top of the layer takes almost no room, so one that evaporates slowly can pile up past a layer. A metal complex's saddle is raised as its reactants are, and any other by the mean of its two sides. There are no hydrogen bonds between unlike species, so NH3 and H2O are hindered too much. In 5678 of our rev-vdW-DF2 calculations of a fragment or a saddle in a layer of another, made after this rule was chosen, the mean rise was 0.52 eV, and 0.80 eV by this rule, whose mean error was 0.50 eV (77% of the rises' mean size). 40% of those layers were of O, CO, Cl or F, and 75% on pure metals. A full layer can jam, since a step's products need their whole size in it, which can give a false lack of growth. Growth can be very sensitive to those sizes: making one residue 7% smaller cut one cycle's a hundredfold, and giving fragments that differ only in H their own sizes, in place of one, moved some onsets by over 200 K, in several functionals alike. The model also assumes that H crowds only H, that bare metal atoms crowd only each other, that a co-reactant's own O, N, halogen, Si, B, Al or Zn species crowd only each other (but for O beside a halide or oxide precursor), and that all the rest crowd each other. In DFT's layers those groups do crowd each other. The assumption stands in for a real layer's defects and for reactions on top of it, so the groups' amounts can add up to more than a real face holds. One further run has a single group. Where a layer was calculated in two cells, and its lone fragment binds more strongly in the wider one than in the narrower, that gain is left out, as is any smaller repulsion."}, "checks_against_measurements": ["This model missed our pass mark against published processes (70% of each outcome right, and temperatures within 50 K, better than guessing their median and 75% in order). So did an earlier version, whose cases guided its changes. It ran at its own doses, on flat faces, and is fitted to no case, but wasn't built blind to any. Growth counted, self-limited or not, at any temperature that the paper tried, unless one foreign solid stayed favoured. The figures are rev-vdW-DF2's. Its new cases are too few for a pass. Of 6 processes that grew the metal, it grew it in 3, but all of those are just old cases with one more dose. In 6 that grew an oxide or a nitride, it grew no metal, but nothing else either. For 7 precursors, its temperatures of decomposition were a mean 219 K from the published ones (42% of the absolute temperature; +162 K with its sign), or 120 K (23%; +40 K) if their carbon can become graphite, against 85 K for guessing their median. Many of the published ones are only upper bounds, and one is disputed. On the old cases, which are no test of the changes, it grew the metal in 19 of the 24 that did (RPBE in 4, and rev-vdW-DF2 in 2 if every adsorbate crowds every other), and wrongly in 3 of the 11 that didn't. It was off by 78 K (16%; +58 K) in 18 lowest reported temperatures of growth, against 47 K for guessing, and by 267 K (50%; +255 K) in 8 of decomposition, or 126 K (24%; +37 K) with graphite, against 86 K. Temperatures outside 50 to 650 °C count as those ends, and without graphite 9 of the 15 precursors didn't decompose below 650 °C. Most of the processes that grew the metal burn the ligands of Ru, Rh or Ir, and none confirms the model's growth from a chloride, or of a silicide or an aluminide.", "Against the tabulated enthalpies of 26 whole reactions of 12 precursors (halides, carbonyls and RuO₄), for each molecule of precursor, the mean absolute error was 1.57 eV (47% of the mean size) in rev-vdW-DF2, 1.59 (47%) in r²SCAN+rVV10, 1.94 (57%) in optB88-vdW and 1.76 (52%) in RPBE. Every one was too far uphill in every method, so the methods' spread doesn't show this error. VASP repeated three of them in all but RPBE, and was a further 0.05 to 0.36 eV uphill (2% to 13% of the error). In rev-vdW-DF2, 93 differences between them of over 0.3 eV (5.1 on average) were 15% off, and 95% had the right sign. So rev-vdW-DF2 missed our pass mark (0.5 eV and 15%). For 3 that burn two precursors' ligands, the mean absolute error was 5.53 eV (8.9% of the mean size) in rev-vdW-DF2, 4.46 (7.1%) in r²SCAN+rVV10, 5.67 (9.1%) in optB88-vdW and 4.88 (7.8%) in RPBE. So rev-vdW-DF2 missed our pass mark (the same).", "Against 15 barriers of small molecules on Ru, Rh, Ir and NiAl, derived from measurements (three are those of functionals that match molecular beams, one of them RPBE), the mean absolute error was 0.41 eV (46% of the mean size) in rev-vdW-DF2, 0.50 (55%) in r²SCAN+rVV10, 0.35 (39%) in optB88-vdW and 0.16 (18%) in RPBE. On average rev-vdW-DF2 put the 7 from the gas 0.56 eV (77%) too low, the 5 splittings on the surface 0.29 eV (31%) too low and the 3 recombinations 0.28 eV (22%) too high. In rev-vdW-DF2, 29 differences between them of over 0.2 eV (0.87 on average) were 58% off, and 86% had the right sign. So rev-vdW-DF2 missed our pass mark (0.2 eV and 25%, with differences under 50% off and 85% right in sign). RPBE met it. Trends between faces are barely tested. No measured case had a halogen, a precursor or a large ligand, or was on Mo or a silicide.", "Against 9 binding energies of H, O and small molecules on Ru, Rh and Ir, derived from measurements, the mean absolute error was 0.33 eV (29% of the mean size) in rev-vdW-DF2, 0.49 (43%) in r²SCAN+rVV10, 0.33 (29%) in optB88-vdW and 0.29 (25%) in RPBE. In rev-vdW-DF2, all of them were too strong. RPBE's error is mostly that of NH₃ and two alkanes, which it binds too weakly or not at all. In rev-vdW-DF2, 7 differences between them of over 0.2 eV (0.61 on average) were 25% off, and 100% had the right sign. So rev-vdW-DF2 missed our pass mark (0.2 eV and 25%, with differences under 50% off and 85% right in sign). Trends between faces are barely tested. No measured case had a halogen, a precursor or a large ligand, or was on Mo or a compound."], "this_network": {"fragments": 72, "steps": {"with a saddle": 133, "with no saddle on their lowest proposed path": 2, "with an estimated top": 1}, "layers": 11}, "how_steps_are_given": "Each functional's list is the reaction energy and the barrier (electronic, in eV), and log10 of the rate constant per second at 200, 300 and 400 °C. All are for the bare face, and count from reactants that lie apart, so crowding changes them. A rate is the constant times each reactant's coverage, and a landing's is for one site at its dose's pressure. The bonds and the prefactor are rev-vdW-DF2's, and the prefactor goes with the electronic barrier at 300 °C. The lists of fastest steps rank only scissions, chosen transfers and desorption, and not additions or most other reverse steps, which may be faster.", "cycle": {"simulation": "rev-vdW-DF2's at 250 °C", "outcome": "self-limited growth", "its last cycle's balance for each Rh atom, to two figures, without traces but with side reactions, which an endless supply of gas can make huge": "Rh(acac)(CO)2(g) + 15000 O3(g) + 2.4 H2(g) → Rh(s) + 3 CO2(g) + 4 CO(g) + 22000 O2(g) + 5.9 H2O(g)", "route": "One closed route along that cycle's net flows, for one unit of Rh. Others run beside it, so its net reaction needn't be the balance. On balance this route takes up no H2.", "net": {"reaction": "Rh(acac)(CO)2(g) + 19/2 O3(g) → Rh(s) + 3 CO2(g) + 4 CO(g) + 19/2 O2(g) + 7/2 H2O(g)", "electronic energy, and free energy at 200, 300 and 400 °C with each gas at 1 bar, in eV": {"rev-vdW-DF2": [-28.28, -35.04, -36.42, -37.78], "r²SCAN+rVV10": [-32.47, -39.22, -40.6, -41.96], "optB88-vdW": [-28.82, -35.58, -36.96, -38.31], "RPBE": [-29.96, -36.72, -38.1, -39.45]}, "agreement": "The functionals agree on the sign at 300 °C, where they differ by up to 4.18 eV, or 11% of its mean size.", "by_other_methods": {"about": "Enthalpy at 298 K, partly from measurement. The gases and the solid's free atoms are in each method, in Gaussians, with rev-vdW-DF2's vibrations. The atoms condense by their elements' measured enthalpies of sublimation (CRC Handbook, 2000), and a compound forms from its elements in rev-vdW-DF2. It has no spin–orbit coupling, whose lowering of a heavy atom would put deposition further downhill. No rate or simulation uses it. Against the tabulated enthalpies of 12 reductions of gaseous halides and oxides by H₂, the mean absolute error was 0.46 eV (20% of the mean size) in ωB97M-V, 0.55 (23%) in ωB97M(2) and 0.35 (15%) in CCSD(T). So ωB97M-V missed our pass mark (0.5 eV and 15%). On the 26 reactions by which the slabs' methods were checked, the mean absolute error was 0.72 eV (21% of the mean size) in ωB97M-V, 0.85 (25%) in ωB97M(2) and 0.32 (9.4%) in CCSD(T). On the 3 that burn ligands, the mean absolute error was 1.68 eV (2.7% of the mean size) in ωB97M-V, 1.68 (2.7%) in ωB97M(2) and 0.32 (2.1%) in CCSD(T) (on the 1 that gave a value). No scored case had Rh or Ir.", "enthalpy_at_25_°C_eV": {"CCSD(T)": -33.76, "ωB97M-V": -36.73, "ωB97M(2)": -35.88}}}, "doses": [{"dose": "Rh(acac)(CO)2", "sum": "Rh(acac)(CO)2(g) → Rh(s) + 4 CO(g) + 7/2 H2(g) + 3 C*", "steps": [{"step": "Rh(acac)(CO)2(g) → Rh(acac)(CO)2*", "rev-vdW-DF2": [-4.12, 0.0, 3.7, 3.7, 3.6], "r²SCAN+rVV10": [-4.77, 0.0, 3.7, 3.7, 3.6], "optB88-vdW": [-4.07, 0.0, 3.7, 3.7, 3.6], "RPBE": [-1.68, 0.0, 3.7, 3.7, 3.6]}, {"step": "Rh(acac)(CO)2* → Rh(CO)2* + acac*", "rev-vdW-DF2": [-0.29, 0.33, 9.1, 9.7, 10.1], "r²SCAN+rVV10": [-0.34, 0.34, 9.0, 9.6, 10.0], "optB88-vdW": [-0.22, 0.36, 8.8, 9.4, 9.9], "RPBE": [-0.38, 0.39, 8.5, 9.2, 9.7], "bonds_at_the_saddle": "Rh–O 2.88 Å", "log10_prefactor": 12.6}, {"step": "acac* → CH3C(O)CHC(CH2)O* + H*", "rev-vdW-DF2": [-0.22, 0.56, 7.7, 8.5, 9.0], "r²SCAN+rVV10": [-0.31, 0.52, 8.1, 8.8, 9.3], "optB88-vdW": [-0.15, 0.68, 6.4, 7.4, 8.2], "RPBE": [0.04, 0.82, 4.9, 6.2, 7.1], "bonds_at_the_saddle": "C–H 1.45 Å", "log10_prefactor": 13.4}, {"step": "CH3C(O)CHC(CH2)O* → CH2C(O)CHC(CH2)O* + H*", "rev-vdW-DF2": [-0.23, 0.53, 8.3, 9.0, 9.6], "r²SCAN+rVV10": [-0.37, 0.48, 8.8, 9.4, 9.9], "optB88-vdW": [-0.19, 0.59, 7.7, 8.5, 9.2], "RPBE": [0.18, 0.84, 5.0, 6.4, 7.3], "bonds_at_the_saddle": "C–H 1.42 Å", "log10_prefactor": 13.7}, {"step": "CH2C(O)CHC(CH2)O* → CH2C(O)CHC(CH)O* + H*", "rev-vdW-DF2": [-0.08, 0.58, 8.1, 9.0, 9.6], "r²SCAN+rVV10": [-0.18, 0.55, 8.4, 9.3, 9.8], "optB88-vdW": [0.03, 0.69, 6.9, 8.0, 8.8], "RPBE": [0.11, 0.78, 6.0, 7.3, 8.1], "bonds_at_the_saddle": "C–H 1.61 Å", "log10_prefactor": 14.1}, {"step": "CH2C(O)CHC(CH)O* → CH2C(O)CHC(C)O* + H*", "rev-vdW-DF2": [-0.25, 0.59, 8.3, 9.2, 9.8], "r²SCAN+rVV10": [-0.29, 0.62, 8.0, 9.0, 9.6], "optB88-vdW": [-0.18, 0.69, 7.2, 8.3, 9.1], "RPBE": [-0.32, 0.57, 8.6, 9.4, 10.0], "bonds_at_the_saddle": "C–H 1.46 Å", "log10_prefactor": 14.4}, {"step": "CH2C(O)CHC(C)O* → CHC(O)CHC(C)O* + H*", "rev-vdW-DF2": [0.17, 0.86, 5.3, 6.6, 7.6], "r²SCAN+rVV10": [0.09, 0.85, 5.4, 6.7, 7.7], "optB88-vdW": [0.29, 0.99, 4.0, 5.6, 6.7], "RPBE": [0.39, 1.09, 2.9, 4.7, 6.0], "bonds_at_the_saddle": "C–H 1.61 Å", "log10_prefactor": 14.2}, {"step": "CHC(O)CHC(C)O* → CC(O)CHC(C)O* + H*", "rev-vdW-DF2": [-0.59, 0.54, 9.0, 9.8, 10.4], "r²SCAN+rVV10": [-0.66, 0.52, 9.1, 9.9, 10.4], "optB88-vdW": [-0.49, 0.62, 8.1, 9.0, 9.7], "RPBE": [-0.63, 0.51, 9.3, 10.0, 10.6], "bonds_at_the_saddle": "C–H 1.53 Å", "log10_prefactor": 14.5}, {"step": "CC(O)CHC(C)O* → CHC(C)O* + CCO*", "rev-vdW-DF2": [0.15, 1.38, 0.2, 2.7, 4.5], "r²SCAN+rVV10": [0.2, 1.6, -2.2, 0.8, 2.8], "optB88-vdW": [0.11, 1.29, 1.1, 3.5, 5.1], "RPBE": [-0.28, 1.0, 4.3, 6.1, 7.3], "bonds_at_the_saddle": "C–C 1.95 Å", "log10_prefactor": 14.8}, {"step": "Rh(CO)2* → Rh(CO)* + CO*", "rev-vdW-DF2": [-0.12, 0.19, 10.4, 10.7, 11.0], "r²SCAN+rVV10": [-0.1, 0.2, 10.3, 10.7, 10.9], "optB88-vdW": [-0.12, 0.18, 10.5, 10.9, 11.1], "RPBE": [-0.19, 0.2, 10.3, 10.7, 11.0], "bonds_at_the_saddle": "Rh–C 2.98 Å", "log10_prefactor": 12.4}, {"step": "CHC(C)O* → CCO* + CH*", "rev-vdW-DF2": [-0.44, 0.91, 4.3, 5.9, 7.1], "r²SCAN+rVV10": [-0.55, 0.96, 3.8, 5.5, 6.7], "optB88-vdW": [-0.31, 1.03, 3.0, 4.9, 6.2], "RPBE": [-0.28, 1.11, 2.2, 4.2, 5.6], "bonds_at_the_saddle": "C–C 1.88 Å", "log10_prefactor": 13.9}, {"step": "Rh(CO)* → Rh* + CO*", "rev-vdW-DF2": [-0.03, 0.23, 10.4, 10.9, 11.2], "r²SCAN+rVV10": [-0.03, 0.24, 10.4, 10.9, 11.2], "optB88-vdW": [-0.07, 0.19, 10.9, 11.3, 11.5], "RPBE": [-0.05, 0.16, 11.2, 11.5, 11.7], "bonds_at_the_saddle": "Rh–C 2.53 Å", "log10_prefactor": 12.9}, {"step": "CCO* → CO* + C*", "times": "2", "rev-vdW-DF2": [-0.96, 0.45, 8.7, 9.5, 10.1], "r²SCAN+rVV10": [-1.08, 0.47, 8.5, 9.4, 10.0], "optB88-vdW": [-0.93, 0.45, 8.7, 9.5, 10.1], "RPBE": [-1.0, 0.44, 8.8, 9.6, 10.2], "bonds_at_the_saddle": "C–C 1.90 Å", "log10_prefactor": 13.5}, {"step": "CO* → CO(g)", "times": "4", "rev-vdW-DF2": [2.17, 2.17, -6.7, -2.8, -0.1], "r²SCAN+rVV10": [2.37, 2.37, -8.8, -4.5, -1.6], "optB88-vdW": [2.11, 2.11, -6.1, -2.3, 0.3], "RPBE": [1.76, 1.76, -2.3, 0.9, 3.0], "log10_prefactor": 16.3}, {"step": "CH* → C* + H*", "rev-vdW-DF2": [-0.16, 0.72, 6.8, 7.9, 8.7], "r²SCAN+rVV10": [-0.24, 0.72, 6.8, 7.9, 8.7], "optB88-vdW": [-0.09, 0.81, 5.8, 7.1, 8.0], "RPBE": [-0.11, 0.77, 6.2, 7.5, 8.3], "bonds_at_the_saddle": "C–H 1.37 Å", "log10_prefactor": 14.2}, {"step": "2 H* → H2*, with no saddle by assumption", "times": "7/2", "note": "Many starts of H2* fell apart as they relaxed on the learned potential PET-MAD, so the simulation lets it split and rejoin with no saddle, beside any path that has one. DFT didn't test that.", "reaction_energy_eV": {"rev-vdW-DF2": 0.54, "r²SCAN+rVV10": 0.6, "optB88-vdW": 0.52, "RPBE": 0.48}}, {"step": "H2* → H2(g)", "times": "7/2", "rev-vdW-DF2": [0.59, 0.59, 8.3, 9.3, 10.0], "r²SCAN+rVV10": [0.75, 0.75, 6.5, 7.8, 8.7], "optB88-vdW": [0.52, 0.52, 9.0, 9.8, 10.4], "RPBE": [0.38, 0.38, 10.5, 11.1, 11.5], "log10_prefactor": 14.4}, {"step": "Rh* → Rh(s)", "reaction_energy_eV": {"rev-vdW-DF2": -0.4, "r²SCAN+rVV10": -0.39, "optB88-vdW": -0.38, "RPBE": -0.34}}]}, {"dose": "O3", "sum": "19/2 O3(g) + 3 C* → 3 CO2(g) + 19/2 O2(g) + 7/2 O*", "steps": [{"step": "O3(g) → O3*", "times": "19/2", "rev-vdW-DF2": [-3.05, 0.0, 5.1, 5.0, 5.0], "r²SCAN+rVV10": [-3.37, 0.0, 5.1, 5.0, 5.0], "optB88-vdW": [-3.12, 0.0, 5.1, 5.0, 5.0], "RPBE": [-2.37, 0.0, 5.1, 5.0, 5.0]}, {"step": "O3* → O2* + O*, with no saddle by assumption", "times": "19/2", "note": "Many starts of O3* fell apart as they relaxed on the learned potential PET-MAD, so the simulation lets it split and rejoin with no saddle, beside any path that has one. DFT didn't test that.", "reaction_energy_eV": {"rev-vdW-DF2": -2.81, "r²SCAN+rVV10": -2.96, "optB88-vdW": -2.83, "RPBE": -2.73}}, {"step": "O2* → O2(g)", "times": "19/2", "rev-vdW-DF2": [2.22, 2.22, -6.6, -2.6, 0.2], "r²SCAN+rVV10": [2.15, 2.15, -5.9, -2.0, 0.7], "optB88-vdW": [2.24, 2.24, -6.9, -2.8, 0.0], "RPBE": [1.64, 1.64, -0.4, 2.5, 4.5], "log10_prefactor": 16.9}, {"step": "C* + O* → CO*", "times": "3", "rev-vdW-DF2": [-0.45, 1.25, -0.7, 1.6, 3.3], "r²SCAN+rVV10": [-0.34, 1.33, -1.5, 1.0, 2.7], "optB88-vdW": [-0.59, 1.19, 0.0, 2.2, 3.7], "RPBE": [-0.75, 1.32, -1.4, 1.0, 2.8], "bonds_at_the_saddle": "C–O 2.04 Å", "log10_prefactor": 12.7}, {"step": "CO* + O* → CO2*", "times": "3", "rev-vdW-DF2": [0.62, 1.23, -1.0, 1.3, 2.9], "r²SCAN+rVV10": [0.47, 1.14, -0.1, 2.0, 3.5], "optB88-vdW": [0.7, 1.29, -1.7, 0.7, 2.4], "RPBE": [1.05, 1.63, -5.2, -2.2, -0.1], "bonds_at_the_saddle": "C–O 1.89 Å", "log10_prefactor": 12.1}, {"step": "CO2* → CO2(g)", "times": "3", "rev-vdW-DF2": [0.69, 0.69, 9.2, 10.5, 11.4], "r²SCAN+rVV10": [1.05, 1.05, 5.5, 7.4, 8.7], "optB88-vdW": [0.61, 0.61, 10.0, 11.2, 11.9], "RPBE": [-0.37, 0.0, 13.0, 13.1, 13.1], "log10_prefactor": 16.6}]}, {"dose": "H2", "sum": "7/2 H2(g) + 7/2 O* → 7/2 H2O(g)", "steps": [{"step": "H2(g) → H2*", "times": "7/2", "rev-vdW-DF2": [-0.59, 0.0, 5.8, 5.7, 5.7], "r²SCAN+rVV10": [-0.75, 0.0, 5.8, 5.7, 5.7], "optB88-vdW": [-0.52, 0.0, 5.8, 5.7, 5.7], "RPBE": [-0.38, 0.0, 5.8, 5.7, 5.7]}, {"step": "H2* → 2 H*, with no saddle by assumption", "times": "7/2", "note": "Many starts of H2* fell apart as they relaxed on the learned potential PET-MAD, so the simulation lets it split and rejoin with no saddle, beside any path that has one. DFT didn't test that.", "reaction_energy_eV": {"rev-vdW-DF2": -0.54, "r²SCAN+rVV10": -0.6, "optB88-vdW": -0.52, "RPBE": -0.48}}, {"step": "H* + O* → OH*", "times": "7", "rev-vdW-DF2": [-0.11, 0.82, 5.0, 6.4, 7.4], "r²SCAN+rVV10": [-0.13, 0.86, 4.5, 6.1, 7.1], "optB88-vdW": [-0.13, 0.88, 4.3, 5.9, 7.0], "RPBE": [-0.14, 0.95, 3.6, 5.3, 6.5], "bonds_at_the_saddle": "O–H 1.46 Å", "log10_prefactor": 13.6}, {"step": "2 OH* → H2O* + O*", "times": "7/2", "rev-vdW-DF2": [0.6, 0.68, 6.3, 7.4, 8.1], "r²SCAN+rVV10": [0.72, 0.75, 5.6, 6.7, 7.6], "optB88-vdW": [0.62, 0.68, 6.3, 7.3, 8.1], "RPBE": [0.54, 0.8, 5.0, 6.3, 7.2], "bonds_at_the_saddle": "O–H 1.30 Å, H–O 1.16 Å", "log10_prefactor": 13.3}, {"step": "H2O* → H2O(g)", "times": "7/2", "rev-vdW-DF2": [0.65, 0.65, 8.3, 9.4, 10.0], "r²SCAN+rVV10": [0.8, 0.8, 6.8, 8.1, 8.9], "optB88-vdW": [0.65, 0.65, 8.3, 9.3, 10.0], "RPBE": [0.23, 0.23, 12.8, 13.0, 13.1], "log10_prefactor": 15.1}]}]}, "competing_reactions": {"fastest_steps_of_each_reactant_and_ligand": {"Rh(acac)(CO)2*": [{"step": "Rh(acac)(CO)2* → Rh(acac)(CO)* + CO*", "rev-vdW-DF2": [-0.26, 0.12, 11.9, 12.1, 12.2], "r²SCAN+rVV10": [-0.26, 0.13, 11.8, 12.0, 12.2], "optB88-vdW": [-0.25, 0.11, 12.0, 12.2, 12.3], "RPBE": [-0.38, 0.07, 12.3, 12.5, 12.6], "bonds_at_the_saddle": "Rh–C 2.44 Å", "log10_prefactor": 13.1}, {"step": "Rh(acac)(CO)2* → Rh(CO)2* + acac*", "values": "as above"}, {"step": "Rh(acac)(CO)2* → Rh(CH3C(O)CHC(CH2)O)(CO)2* + H*", "rev-vdW-DF2": [-0.28, 0.53, 8.1, 8.8, 9.3], "r²SCAN+rVV10": [-0.4, 0.47, 8.7, 9.3, 9.8], "optB88-vdW": [-0.18, 0.67, 6.5, 7.5, 8.2], "RPBE": [0.03, 0.84, 4.7, 6.0, 7.0], "bonds_at_the_saddle": "C–H 1.47 Å", "log10_prefactor": 13.4}, {"step": "Rh(acac)(CO)2* → Rh(acac)(CO)2(g)", "rev-vdW-DF2": [4.12, 4.12, -25.6, -18.0, -12.7], "r²SCAN+rVV10": [4.77, 4.77, -32.5, -23.7, -17.5], "optB88-vdW": [4.07, 4.07, -25.2, -17.6, -12.3], "RPBE": [1.68, 1.68, 0.3, 3.4, 5.6], "log10_prefactor": 18.2}], "O3*": [{"step": "O3* → O2* + O*", "note": "Its lowest proposed path had no saddle. Any further barrier is the height of a pose on that path over the lowest one.", "rev-vdW-DF2": [-2.81, 0.03, 11.3, 11.3, 11.4], "r²SCAN+rVV10": [-2.96, 0.0, 13.0, 13.1, 12.9], "optB88-vdW": [-2.83, 0.03, 11.2, 11.3, 11.3], "RPBE": [-2.73, 0.51, 6.2, 7.2, 7.8], "log10_prefactor": 11.6}, {"step": "O3* → O3(g)", "rev-vdW-DF2": [3.05, 3.05, -16.2, -10.7, -6.8], "r²SCAN+rVV10": [3.37, 3.37, -19.6, -13.5, -9.2], "optB88-vdW": [3.12, 3.12, -17.0, -11.4, -7.4], "RPBE": [2.37, 2.37, -9.0, -4.7, -1.8], "log10_prefactor": 16.1}], "H2*": [{"step": "H2* → 2 H*", "rev-vdW-DF2": [-0.54, 0.01, 13.0, 13.1, 13.1], "r²SCAN+rVV10": [-0.6, 0.0, 13.0, 13.1, 13.1], "optB88-vdW": [-0.52, 0.03, 13.0, 13.1, 13.1], "RPBE": [-0.48, 0.02, 13.0, 13.1, 13.1], "bonds_at_the_saddle": "H–H 1.06 Å", "log10_prefactor": 13.2}, {"step": "H2* → H2(g)", "values": "as above"}], "acac*": [{"step": "acac* → CH3C(O)CHC(CH2)O* + H*", "values": "as above"}, {"step": "acac* + O* → CH3C(O)CHC(CH2)O* + OH*", "rev-vdW-DF2": [-0.33, 0.9, 3.1, 4.5, 5.5], "r²SCAN+rVV10": [-0.44, 0.91, 3.0, 4.4, 5.5], "optB88-vdW": [-0.28, 0.94, 2.7, 4.2, 5.2], "RPBE": [-0.1, 1.2, -0.2, 1.8, 3.3], "bonds_at_the_saddle": "C–H 1.47 Å, H–O 1.16 Å", "log10_prefactor": 12.4}], "CO*": [{"step": "CO* → C* + O*", "rev-vdW-DF2": [0.45, 1.7, -5.8, -2.8, -0.6], "r²SCAN+rVV10": [0.34, 1.67, -5.5, -2.5, -0.4], "optB88-vdW": [0.59, 1.78, -6.7, -3.5, -1.2], "RPBE": [0.75, 2.07, -9.8, -6.0, -3.4], "bonds_at_the_saddle": "C–O 2.04 Å", "log10_prefactor": 12.2}, {"step": "CO* → CO(g)", "values": "as above"}]}, "the_precursor_alone": {"about": "One dose and purge of the precursor on the clean face at 400 °C, in rev-vdW-DF2's simulation.", "gases_given_off_less_taken_up_per_nm2": {"CO(g)": 15, "H2(g)": 14, "Rh(acac)(CO)2(g)": -3.9}, "left_on_each_nm2": {"C2*": 4.2, "C*": 3.1}, "one_of_its_routes": "Rh(acac)(CO)2(g) → Rh(s) + 4 CO(g) + 7/2 H2(g) + 3/2 C2*", "steps": [{"step": "Rh(acac)(CO)2(g) → Rh(acac)(CO)2*", "values": "as above"}, {"step": "Rh(acac)(CO)2* → Rh(CO)2* + acac*", "values": "as above"}, {"step": "acac* → CH3C(O)CHC(CH2)O* + H*", "values": "as above"}, {"step": "CH3C(O)CHC(CH2)O* → CH2C(O)CHC(CH2)O* + H*", "values": "as above"}, {"step": "CH2C(O)CHC(CH2)O* → CH2C(O)CHC(CH)O* + H*", "values": "as above"}, {"step": "CH2C(O)CHC(CH)O* → CH2C(O)CHC(C)O* + H*", "values": "as above"}, {"step": "CH2C(O)CHC(C)O* → CHC(O)CHC(C)O* + H*", "values": "as above"}, {"step": "CHC(O)CHC(C)O* → CC(O)CHC(C)O* + H*", "values": "as above"}, {"step": "CC(O)CHC(C)O* → CHC(C)O* + CCO*", "values": "as above"}, {"step": "Rh(CO)2* → Rh(CO)* + CO*", "values": "as above"}, {"step": "CHC(C)O* → CCO* + CH*", "values": "as above"}, {"step": "Rh(CO)* → Rh* + CO*", "values": "as above"}, {"step": "CCO* → CO* + C*", "times": "2", "values": "as above"}, {"step": "CO* → CO(g)", "times": "4", "values": "as above"}, {"step": "CH* → C* + H*", "values": "as above"}, {"step": "2 C* → C2*", "times": "3/2", "rev-vdW-DF2": [0.57, 2.02, -8.1, -4.4, -1.8], "r²SCAN+rVV10": [0.72, 2.25, -10.6, -6.4, -3.5], "optB88-vdW": [0.42, 1.91, -7.0, -3.4, -1.0], "RPBE": [0.5, 1.9, -6.9, -3.4, -0.9], "bonds_at_the_saddle": "C–C 1.93 Å", "log10_prefactor": 13.3}, {"step": "2 H* → H2*, with no saddle by assumption", "times": "7/2", "values": "as above"}, {"step": "H2* → H2(g)", "times": "7/2", "values": "as above"}, {"step": "Rh* → Rh(s)", "values": "as above"}]}, "by_thermodynamics": {"about": "Each reactant's most favourable overall reaction by itself or with the film, whatever its rate, among the calculated solids and this network's gases, by rev-vdW-DF2's free energy at 300 °C.", "Rh(acac)(CO)2": {"reaction": "Rh(acac)(CO)2(g) → Rh(s) + 13/4 C(s) + 2 CO2(g) + 7/4 CH4(g)", "electronic energy, and free energy at 200, 300 and 400 °C with each gas at 1 bar, in eV": {"rev-vdW-DF2": [-2.56, -4.16, -4.47, -4.76], "r²SCAN+rVV10": [-2.56, -4.16, -4.46, -4.75], "optB88-vdW": [-2.48, -4.07, -4.38, -4.67], "RPBE": [-2.2, -3.8, -4.1, -4.4]}, "agreement": "The functionals agree on the sign at 300 °C, where they differ by up to 0.37 eV, or 9% of its mean size."}, "O3": {"reaction": "3/2 Rh(s) + O3(g) → 3/2 RhO2(s)", "electronic energy, and free energy at 200, 300 and 400 °C with each gas at 1 bar, in eV": {"rev-vdW-DF2": [-5.55, -4.43, -4.21, -3.99], "r²SCAN+rVV10": [-6.35, -5.22, -5.01, -4.79], "optB88-vdW": [-5.94, -4.82, -4.6, -4.38], "RPBE": [-4.22, -3.1, -2.88, -2.67]}, "agreement": "The functionals agree on the sign at 300 °C, where they differ by up to 2.13 eV, or 51% of its mean size."}, "H2": "none"}, "decomposition_in_the_gas": {"method": "Single points in Gaussian bases in our DFT code, on PBE0-D3(BJ) structures, for the single steps that a search with the learned potential OrbMol-v2 found likeliest. Saddles have transition-state theory's rates, and bonds that break without one a ceiling, from rejoining at every collision. The rates are for 10 Pa of the vapour in 100 Pa of N2, and are forward ones alone, so less is lost where the products rejoin. Surfaces, chains and routes of several steps aren't counted, and can be far faster. Against 5 measured rates of silanes' and aluminium alkyls' eliminations at high pressure, the rates were off by a mean factor of 18.1 in ωB97M-V, 19.8 in PBE0-D3(BJ) and 86.0 in r²SCAN-D4. As free-energy barriers, in ωB97M-V, 8 differences between them of over 0.2 eV (0.68 on average) were 29% off, and 100% had the right sign. So ωB97M-V missed our pass mark (tenfold, with differences under 50% off and 85% right in sign). No transition metal's rate was checked, nor the slowing at low pressure. These rates aren't in the simulation.", "Rh(acac)(CO)2": {"no_result": "It isn't given here."}, "O3": {"fastest_at_400_°C": "O3 → O2 + O", "log10 of a ceiling on the calculated channels' forward rate per second at 200, 300 and 400 °C": {"ωB97M-V": [0.5, 1.8, 2.7], "PBE0-D3(BJ)": [0.5, 1.8, 2.7], "r²SCAN-D4": [-1.4, 0.2, 1.4], "ωB97M(2)": [0.3, 1.6, 2.5], "CCSD(T)": [-1.6, 0.1, 1.3]}}, "H2": {"fastest_at_400_°C": "H2 → 2 H", "log10 of a ceiling on the calculated channels' forward rate per second at 200, 300 and 400 °C": {"ωB97M-V": [-39.8, -31.6, -25.8], "PBE0-D3(BJ)": [-38.0, -30.1, -24.5], "r²SCAN-D4": [-39.4, -31.3, -25.6], "ωB97M(2)": [-39.8, -31.6, -25.8], "CCSD(T)": [-40.2, -31.9, -26.1]}}}}, "simulated_growth": {"about": "Simulated every 25 °C. Growth is the metal's atoms a nm² in the last cycle, and counts from 0.15. It's unlimited, as in chemical vapour deposition, if it's over 30 or if a dose of the precursor by itself still deposits over a quarter as much after 200 to 1,900 s of it, on the shared steps, which lack any traps or routes that this cycle's add. That deposit may then still be changing, by tenfold or more. What one reactant deposits otherwise is named at about that share, and etching is a net loss of the metal. Such rates assume an endless supply of gas. Self-limited growth needn't be saturated, since the cycle may clear the residues that stop a reactant by itself. A window is where growth is self-limited, the metal's share of the deposit is within 9 at.% of the film's, the precursor doesn't go on depositing with its residues, and no foreign solid is named. One is named only if it's favoured at the end of every dose (in unlimited growth, of the precursor's), among the elements and the incomplete set of compounds, nearly all binary, that were calculated. The face also has to hold over one atom a nm² of each of its foreign elements, even if only in whole ligands, so a solid may be favoured within a window too. Of several, the one that gains most for each of its atoms is named, though another may be more stable. Where the cycles swing, and no solid passes that test in all of them, one that passes it in over half of them is named. All four functionals put every checked deposition from a halide, a carbonyl or RuO4 too far uphill, by about half of its enthalpy's mean size, so a lack of growth, or etching, may be false even where they agree.", "doubt": "In the model all sites are alike, and each fragment and top has the best place that was found, so on this face every site can act as the step's edge, and the terraces have no paths of their own. As the precursor lands, a ligand already lets go of much of its hold on the metal, so its binding includes that, and its first barriers aren't those of the whole molecule. Whether a search finds such a form is partly chance, and can make similar precursors' binding differ by over 2 eV. The precursor's carbon has no sink in the model's main runs, so any that stays shuts the face, and limits the growth by assumption. A lack of deposition by the precursor alone, or a window's upper end, is therefore no sign that it's stable. In the other limit, if its carbon can also become graphite with no barrier, which may be too easy, the precursor alone first goes on depositing at 125 °C in rev-vdW-DF2. Only bare C atoms and chains become graphite, so any other fragments can jam the face, and delay that by over 100 K. RhO2 leaves as fast as its vapour pressure in the model allows at 375 to 650 °C in RPBE. That rate is an upper bound, and the pressure can be several powers of ten off, so any etching, onset or end of growth there is unsure. At 125 °C in r²SCAN+rVV10 the cycles don't settle, but swing, and their mean is given. Such swings need the model's uniform layer, and may not be real. Near or below the simulated amounts of C* and O*, DFT's layers rebuild the face or react, so their saturation is unsure, and a real face may go on reacting.", "rev-vdW-DF2": {"outcomes": {"50 °C": "no growth of Rh", "75 to 650 °C": "self-limited growth"}, "°C": [100, 150, 200, 250, 300, 350, 400], "Rh in a cycle": [2.1, 3.4, 3.6, 3.6, 3.5, 3.7, 3.9], "Rh from the precursor alone, with no sink for its carbon": [0.0072, 0, 0, 0, 0, 0, 0], "Rh from the precursor alone, if its residues can form solids, and its carbon graphite, with no barrier": [0.021, 5.1, 26, 460, 5600, 45000, 130000], "still_changing_in_the_last_cycle": "50 °C", "earlier_cycles_that_did_grow_where_the_last_doesn't,_if_ten_or_more": {"50 °C": 25}, "C left in broken ligands by its first dose": [9.9, 13, 11, 11, 11, 11, 12], "at_50_°C_where_the_cycles_give_no_growth": {"left_on_each_nm2": {"CHC(C)O*": 5.7, "H*": 5.6, "CHC(C)OH*": 0.099}, "most_limiting_step": "Rh(acac)(CO)2* + H* → Rh(CO)2* + Hacac*, in the dose and purge of Rh(acac)(CO)2. Its barrier on the bare face is 0.82 eV. Made ten times faster both ways, it raises the growth a few cycles later from 0.0053 to 0.017, the most of 27 tried that pile up no residue. Over the last 20 of 200 more cycles the mean growth is 0.0071 with that haste, and 0.0015 without."}}, "r²SCAN+rVV10": {"outcomes": {"50 to 650 °C": "self-limited growth"}, "°C": [100, 150, 200, 250, 300, 350, 400], "Rh in a cycle": [0.5, 2.4, 3.7, 3.7, 3.7, 3.6, 4.0], "Rh from the precursor alone, with no sink for its carbon": [0.0054, 0, 0, 0, 0.0071, 0, 0], "Rh from the precursor alone, if its residues can form solids, and its carbon graphite, with no barrier": [0.01, 0.39, 6.6, 37, 480, 4700, 33000], "where_the_layer_swings_from_cycle_to_cycle_so_that_the_last_ones'_mean_is_given": "125 °C", "C left in broken ligands by its first dose": [12, 12, 13, 11, 11, 11, 12]}, "optB88-vdW": {"outcomes": {"50 °C": "no growth of Rh", "75 to 650 °C": "self-limited growth"}, "°C": [100, 150, 200, 250, 300, 350, 400], "Rh in a cycle": [2.3, 3.8, 3.8, 3.8, 3.8, 4.2, 4.3], "Rh from the precursor alone, with no sink for its carbon": [0, 0, 0, 0, 0, 0, 0], "Rh from the precursor alone, if its residues can form solids, and its carbon graphite, with no barrier": [0, 6.0, 7.6, 58, 850, 9100, 89000], "earlier_cycles_that_did_grow_where_the_last_doesn't,_if_ten_or_more": {"50 °C": 13}, "C left in broken ligands by its first dose": [10, 15, 14, 11, 11, 12, 13], "at_50_°C_where_the_cycles_give_no_growth": {"left_on_each_nm2": {"CHC(C)O*": 5.9, "H*": 4.7}, "most_limiting_step": "Rh(acac)(CO)2* + H* → Rh(CO)2* + Hacac*, in the dose and purge of Rh(acac)(CO)2. Its barrier on the bare face is 0.86 eV. Made ten times faster both ways, it raises the growth a few cycles later from 4.3e-05 to 0.00023, the most of 24 tried that pile up no residue. Over the last 20 of 200 more cycles the mean growth is 0.00015 with that haste, and 2e-05 without."}}, "RPBE": {"outcomes": {"50 °C": "no growth of Rh", "75 to 375 °C": "self-limited growth", "400 °C": "no growth of Rh", "425 to 650 °C": "etching"}, "°C": [100, 150, 200, 250, 300, 350, 400], "Rh in a cycle": [1.5, 3.5, 3.4, 3.2, 3.1, 3.1, -0.089], "Rh from the precursor alone, with no sink for its carbon": [0, 0, 0, 0, 0, 0, 0], "Rh from the precursor alone, if its residues can form solids, and its carbon graphite, with no barrier": [0.082, 5.4, 64, 900, 6900, 34000, 100000], "earlier_cycles_that_did_grow_where_the_last_doesn't,_if_ten_or_more": {"50 °C": 13}, "C left in broken ligands by its first dose": [6.0, 13, 11, 9.6, 9.4, 9.3, 8.9], "at_50_°C_where_the_cycles_give_no_growth": {"left_on_each_nm2": {"CHC(C)O*": 5.4, "O*": 0.094, "H*": 0.067, "CH2C(O)CHC(C)O*": 0.059}, "most_limiting_step": "CHC(C)O* → CCO* + CH*, in the dose and purge of O3. Its barrier on the bare face is 1.11 eV. Made ten times faster both ways, it raises the growth a few cycles later from 0.067 to 0.22, the most of 31 tried that pile up no residue. Over the last 20 of 200 more cycles the mean growth is 0.23 with that haste, and 0.066 without."}}, "rev-vdW-DF2, if every adsorbate crowds every other": {"50 to 175 °C": "no growth of Rh, with solid RhO2 favoured", "200 to 650 °C": "self-limited growth"}}, "one_simulated_cycle": {"about": "Cycle 3 of rev-vdW-DF2's simulation at 250 °C, on each nm². Only the largest amounts are given.", "doses": [{"dose": "Rh(acac)(CO)2", "gases_given_off_less_taken_up": {"CO(g)": 14, "H2(g)": 12, "Rh(acac)(CO)2(g)": -3.6, "Hacac(g)": 0.0077}, "left_after_its_purge": {"C*": 10, "C2*": 0.18}}, {"dose": "O3", "gases_given_off_less_taken_up": {"O2(g)": 80000, "O3(g)": -54000, "CO2(g)": 11, "CO(g)": 0.015}, "left_after_its_purge": {"O*": 20, "RhO2*": 0.45}}, {"dose": "H2", "gases_given_off_less_taken_up": {"H2(g)": -21, "H2O(g)": 21}, "left_after_its_purge": {}}]}, "simulated_window_up_to_400_°C": {"rev-vdW-DF2": "75 to 400 °C", "r²SCAN+rVV10": "50 to 400 °C", "optB88-vdW": "75 to 400 °C", "RPBE": "75 to 375 °C", "agreement": "All have one, and share 75 to 375 °C.", "rev-vdW-DF2, if every adsorbate crowds every other": "200 to 400 °C", "what the precursor's own deposition leaves of each window if its carbon can also become graphite with no barrier": {"rev-vdW-DF2": "75 to 100 °C", "r²SCAN+rVV10": "50 to 150 °C", "optB88-vdW": "75 to 125 °C", "RPBE": "75 to 100 °C"}, "caveat": "Within rev-vdW-DF2's window, a long dose of the precursor by itself favours solid C. It might go on decomposing on that solid, which the model can't show, so a real window may end far lower.", "solids_within_a_cycle": "At 250 °C rev-vdW-DF2 favours solid C after Rh(acac)(CO)2, by 1.11 eV an atom; and RhO2 after O3, by 1.06 eV an atom. The model keeps such atoms on top, for another dose to remove, so a real film may be less pure, or that solid."}}